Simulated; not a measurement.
{"formula": "Ta2Pd9Ga", "space_group": "P4/mmm", "property": "optical response and colour of a metal", "method": {"name": "r²SCAN", "program": "dft", "known_error": "In our tests on 21 metals, its reflectance near 633 nm missed the measured one by 4 percentage points in the median, but by 19 to 28 in copper, TiN and AuAl₂, and in an earlier test by 38 in VN."}, "notes": ["The spectrum is that of independent particles, without local fields or spin–orbit coupling. The free electrons' damping isn't calculated, but taken as 0.1 eV. The transitions between bands are smeared by 0.1 eV, and their lifetimes, which would smooth peaks and dips, are left out.", "A reflectance is a flat surface's at normal incidence, and the colour is that of its mirror reflection in daylight. They and ε are means over polarisations. The film is free-standing and has that mean ε, and the sunlight is AM1.5G. The sphere is far smaller than the wavelength, and a value for a range is a mean over photon energy.", "The lowest plasmon is taken as the first energy at which ε₁ rises through zero with an ε₂ under 2, or under 5 if that zero is sharp. The strongest peak of energy loss can lie far higher. Over 8 eV ε₁ often grazes zero, so the plasmon can be many eV wide, and another zero could have counted. Its energy hasn't been tested against measurement."], "structure": {"cell": {"a": 3.918, "c": 11.768}, "sites": [["Ta", "2g", 0, 0, 0.3269], ["Pd", "1c", 0.5, 0.5, 0], ["Pd", "2e", 0, 0.5, 0.5], ["Pd", "2h", 0.5, 0.5, 0.3355], ["Pd", "4i", 0, 0.5, 0.1694], ["Ga", "1a", 0, 0, 0]], "relaxed_in": "r²SCAN", "starting_structure": "a calculated one from the Alexandria database"}, "values": {"unscreened_plasma_energy_of_free_electrons_eV": 2.54, "least_unscreened_plasma_energy_over_polarisations_eV": 2.03, "polarisation_of_plasmon_and_onset": "across c", "lowest_plasmon_eV": 21.18, "interband_onset_eV": null, "reflectance_percent": {"450 nm": 60, "550 nm": 63, "633 nm": 61, "650 nm": 61}, "permittivity_at_633_nm": {"ε1": 11, "ε2": 39}, "interband_ε2": {"0.5 eV": 22, "0.75 eV": 19, "1 eV": 29, "1.25 eV": 30, "1.5 eV": 35, "2 eV": 39, "3 eV": 23, "5 eV": 7.6}, "colour_CIELAB": {"L*": 83, "a*": -2, "b*": 2, "C*": 3}, "sunlight_absorbed_by_an_opaque_piece_percent": 41, "daylight_through_a_10_nm_film_percent": 10, "width_of_hyperbolic_range_eV": 0.0, "absorption_of_a_small_sphere_in_water_um2_per_um3": {"400 to 700 nm": 8.7, "700 to 1350 nm": 2.3}, "mean_interband_ε2_from_800_to_2500_nm": 26}, "ground_state": {"method": "r²SCAN", "program": "dft", "energy_above_hull_meV_per_atom": 46, "magnetic_order": "none"}, "notes_on_the_results": {"notes": ["The free electrons' plasma energy is 2.54 eV (2.8 across c and 2.0 along c). The plasmon is given for light polarised across c, where the crystal conducts best. That polarisation's ε₁ first rises through zero at 0.48 eV, but with an ε₂ of 25 that is too damped to count as a plasmon. The lowest zero that is sharp, or has little loss, is the plasmon at 21.18 eV.", "Up to 8 eV, the mean ε₂ of the transitions between bands has a local peak of 41 at 1.8 eV. For light polarised across c, the ε₂ of the transitions between bands is already over 1 at 0.3 eV, the lowest energy that is looked at, so no onset is given. A clear window, in which it stays under 1 just above the plasmon, is looked for only where the plasmon lies under 5 eV.", "At 633 nm, depending on the polarisation, it reflects 60% across c and 63% along c, a contrast of 3 points.", "The absorption of a small sphere of it in water has no strong, clear peak between 0.5 and 5 eV, but rises to 70 μm² per μm³ by 5 eV. The sphere's plasmon needs ε₁ near −3.5 and a small ε₂.", "From 2.25 eV to 2.49 eV, ε₁ is negative for one polarisation and positive for another, and that is the widest of several such stretches. But to count as hyperbolic it has to be larger in size than ε₂ in both, and no such range is 0.05 eV wide. Within that stretch it comes nearest at 2.36 eV, where ε is −4.2 + 35i across c and 2.6 + 31i along c."]}, "run_times": {"this_property": ["r²SCAN single point with independent-particle optics (12 atoms, 324 k-points, 162-point k-mesh for the optics, 213 bands, k·p interpolation between the k-points): 4.5 min on 4 vCPUs (Intel Xeon)."]}}